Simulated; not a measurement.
{"formula": "BeCdSn2As4", "space_group": "I-4", "property": "point defect", "of": {"defect": "Li on Be's site"}, "method": {"name": "HSE06 supercell at one k-point, with the atoms held where r²SCAN+rVV10 left them after a search in PBEsol, and corrected for its size", "program": "VASP 6.6.1, with our DFT code for the band gap and the permittivities, and pydefect 0.10.1 for the correction"}, "notes": ["Charges from +1 to −1 were calculated, in a supercell of 48 atoms whose images lie 10.9 Å apart. There, at one mean-value k-point, away from Γ, VASP relaxed eight defect structures with PBEsol, and then, with r²SCAN+rVV10, the best at each charge that the defect held. A relaxation stops, often at its first step in the second functional, once it is predicted to gain under 4 meV more in the first or 8 meV in the second, and that gain is counted. One that runs out of steps may have up to 50 meV left. The size correction (after Kumagai and Oba) uses a static permittivity of 13.9 to 14.1 by axis, from our DFT code's perturbation theory with r²SCAN. That functional gives this crystal a direct gap of only 0.51 eV, so the permittivity is a rough one, from a coarse k-mesh that avoids the points of high symmetry.", "Only the nearest neighbours are listed, so longer bonds may be left out.", "A shallow level's depth isn't the hybrid's own, since the model takes its mass and permittivity from the study in r²SCAN.", "The remaining notes are on the crystal's structure and ground state.", "With spin–orbit coupling a gap in r²SCAN+rVV10 is usually too narrow, so it needn't be nearer the real one than the gap without."], "caution": "The crystal's structure or ground state is in some doubt; see the notes after the results.", "structure": {"cell": {"a": 5.817, "c": 11.733}, "sites": [["Be", "2a", 0, 0, 0], ["Cd", "2c", 0, 0.5, 0.25], ["Sn", "2b", 0, 0, 0.5], ["Sn", "2d", 0, 0.5, 0.75], ["As", "8g", 0.2238, 0.2248, 0.8854]], "relaxed_in": "r²SCAN+rVV10", "starting_structure": "a calculated one from the Open Quantum Materials Database"}, "values": {"host_band_gap_eV": 0.83, "stable_charges": [0, -1], "transition_levels": [{"charges": "0/-1", "above_valence_band_eV": 0.02, "below_conduction_band_eV": 0.81, "kind": "shallow acceptor"}]}, "ground_state": {"method": "r²SCAN+rVV10", "program": "our DFT code", "energy_above_hull_meV_per_atom": 22, "magnetic_order": "none"}, "notes_on_the_results": {"notes": ["VASP then ran HSE06 on two of the defect's structures and on the perfect cell, with the atoms held. Those are the states that were stable in r²SCAN or might become so, and the hybrid hasn't tested any other charge. The valence-band top is the perfect cell's highest level, moved by r²SCAN's step from its k-point to the true top, and the gap of 0.8 eV is HSE06's by our DFT code. These values leave out spin–orbit coupling, which narrows the ground state's gap by 0.10 eV.", "As the Fermi level rises through the gap, the defect's charge goes from 0 to −1. (0/−1) is shallow: no deeper state of its hole was found, and a hydrogen-like model with a calculated band mass of 0.32 free-electron masses binds it by roughly 0.022 eV. No positive state was found to be stable in the gap.", "Counting from the valence-band top, the study from r²SCAN+rVV10's energies, in the same gap, has (0/−1) shallow, about 0.022 eV from the valence-band top by a hydrogen-like model.", "At a charge of −1, it has 4 As at 2.41 to 2.44 Å, where Be had 4 As at 2.28 Å.", "The remaining notes are on the crystal's structure and ground state.", "In r²SCAN+rVV10, a gap as narrow as this crystal's is often half the real one, or less."], "on_the_method": {"known_error": "Only two deep acceptors' levels were checked, which were 0.06 and 0.13 eV deeper than measured."}}, "run_times": {"this_property": ["Our DFT code, r²SCAN single point, 2 runs (8 atoms): 9 s (4×4×4 k-mesh) and 15 s (200 k-points) on 4 vCPUs (AMD EPYC).", "Our DFT code, r²SCAN single point with band energies, 2 runs (8 atoms, 128 k-points): 10 s (bands at 3 k-points) and 24 s (bands at 97 k-points) on 4 vCPUs (AMD EPYC).", "Our DFT code, HSE06 single point with band energies (8 atoms, 75 k-points, bands at 1 k-point): 44 s on 16 vCPUs (AMD EPYC).", "Our DFT code, r²SCAN single point with band energies (8 atoms, 5×5×5 k-mesh, bands at 4 k-points): 15 s on 4 vCPUs (AMD EPYC).", "Our DFT code, r²SCAN DFPT permittivity and Born charges with their ground state (8 atoms, 4×4×4 k-mesh): 3.2 min on 16 vCPUs (AMD EPYC).", "Our DFT code, r²SCAN DFPT Γ-point phonons with their ground state (8 atoms, 4×4×4 k-mesh): 11 min on 16 vCPUs (AMD EPYC).", "pydefect, finite-size charge corrections, 9 runs: 2 to 3 s each on 4 vCPUs (AMD EPYC), summing to 22 s.", "Its runs, timed or not, include those on the perfect crystal, and the semilocal search for the defect's structures."]}}